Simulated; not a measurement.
{"formula": "AgCu2PdCl8", "space_group": "P2/m", "property": "band gap", "method": {"name": "HSE06, without phonons or spin–orbit coupling", "program": "dft", "known_error": "In our tests on 44 magnetic insulators of 3d metals, HSE06 missed the measured gap, mostly an edge of absorption, by 0.7 eV on average, and was usually too wide."}, "notes": ["Whether the gap is direct is judged in the zone of the magnetic cell, which is twice as large as the crystal's primitive cell and folds its bands.", "The remaining notes are on the crystal's structure and ground state.", "r²SCAN binds monovalent Cu in halides too weakly against divalent Cu and the metal, by 0.3 to 0.5 eV for each Cu atom in our tests against measurement. So it makes the real CuCl, CuBr and CuI unstable, and halides with less Cu too stable.", "Without a U, r²SCAN+rVV10 can turn an insulating oxide or halide with moments into a metal.", "r²SCAN+rVV10 can give a metal moments that are too large, or that the real one lacks, and can choose the wrong order."], "caution": "The crystal's structure or ground state is in some doubt; see the notes after the results.", "values": {"band_gap_eV": 1.0, "gap_type": "indirect, but nearly direct", "least_direct_gap_eV": 1.02, "sizes_of_the_largest_moments_within_atomic_spheres_μB": {"Cu": 0.64, "Ag": 0.41, "Cl": 0.15}}, "structure": {"cell": {"a": 5.912, "b": 6.772, "c": 6.741, "beta": 89.15}, "sites": [["Ag", "1a", 0, 0, 0], ["Cu", "2l", 0.5, 0.2519, 0.5], ["Pd", "1b", 0, 0.5, 0], ["Cl", "2m", 0.285, 0, 0.3733], ["Cl", "2n", 0.2842, 0.5, 0.3746], ["Cl", "4o", 0.2387, 0.2634, 0.8642]], "relaxed_in": "r²SCAN+rVV10", "starting_structure": "a calculated one from the Alexandria database"}, "ground_state": {"method": "r²SCAN+rVV10", "program": "dft", "energy_above_hull_meV_per_atom": 44, "band_gap_eV": 0.0, "magnetic_order": "antiferromagnetic", "kind_of_order_is_decided_in_this_method": false}, "notes_on_the_results": {"notes": ["The structure was relaxed as a metal's, since r²SCAN+rVV10 leaves it no gap.", "The remaining notes are on the crystal's structure and ground state.", "The crystal's relaxation moved far from the starting structure.", "The magnetic order is undecided, since the lowest states are too close to rank with confidence.", "The ground state's Fermi level lies about 0.2 eV below a gap of about 0.3 eV, with 2 holes between them for every 24 atoms."]}, "run_times": {"this_property": ["HSE06 single point with band energies, 2 runs (24 atoms, 30 k-points, spin-polarised): 2.8 min (bands at 10 k-points) and 3.6 min (bands at 9 k-points) on 32 vCPUs (Intel Xeon)."]}}